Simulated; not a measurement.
{"formula": "Ba3Lu4O9", "space_group": "R3", "property": "infrared spectrum", "method": {"name": "r²SCAN, from the harmonic vibrations at Γ and the Born charges", "program": "dft", "known_error": "In our tests of r²SCAN on 200 measured infrared and Raman lines of 41 crystals, half of the frequencies were within 1.6% and nine in ten within 7%, soft ones worst, but no intensity was compared with a measurement."}, "notes": ["By symmetry, the optical modes are 15A + 15E, seen in both Raman and infrared spectra.", "The lines are at their harmonic, transverse frequencies. Stability away from Γ wasn't calculated. Only some are described one by one, mostly the strongest. Intensities are areas, averaged over directions and for a mole of the formula as it's written. A relative one has the largest as 100. Brackets give the direction of the field that is absorbed. Only the main shares of the kinetic energy are given. A line with no motion named may still stretch bonds.", "The remaining notes are on the crystal's structure and ground state.", "The gap in r²SCAN is typically 20 to 30% too narrow, by our tests."], "values": {"infrared_active_lines": 30, "strongest_line_cm-1": 254, "its_intensity_km_per_mol": 3311, "total_intensity_km_per_mol": 12279, "highest_polar_longitudinal_frequency_cm-1": 685, "lines": [{"frequency_cm-1": 34, "symmetry": "A (∥ c)", "relative_intensity": 5, "raman_active": true, "kinetic_energy": "Ba 86%"}, {"frequency_cm-1": 123, "symmetry": "E (⊥ c)", "relative_intensity": 10, "raman_active": true, "kinetic_energy": "Ba 50%, Lu 37%"}, {"frequency_cm-1": 237, "symmetry": "E (⊥ c)", "relative_intensity": 69, "raman_active": true, "kinetic_energy": "O 89%"}, {"frequency_cm-1": 254, "symmetry": "A (∥ c)", "relative_intensity": 100, "raman_active": true, "kinetic_energy": "O 81%, Lu 18%", "motion": "stretches Lu–O"}, {"frequency_cm-1": 282, "symmetry": "E (⊥ c)", "relative_intensity": 56, "raman_active": true, "kinetic_energy": "O 92%"}, {"frequency_cm-1": 332, "symmetry": "E (⊥ c)", "relative_intensity": 10, "raman_active": true, "kinetic_energy": "O 98%"}, {"frequency_cm-1": 454, "symmetry": "E (⊥ c)", "relative_intensity": 65, "raman_active": true, "kinetic_energy": "O 98%", "motion": "stretches Lu–O"}, {"frequency_cm-1": 518, "symmetry": "E (⊥ c)", "relative_intensity": 12, "raman_active": true, "kinetic_energy": "O 99%", "motion": "stretches Lu–O"}, {"frequency_cm-1": 567, "symmetry": "A (∥ c)", "relative_intensity": 18, "raman_active": true, "kinetic_energy": "O 99%", "motion": "stretches Lu–O"}, {"frequency_cm-1": 685, "symmetry": "A (∥ c)", "relative_intensity": 0, "raman_active": true, "kinetic_energy": "O 99%", "motion": "stretches Lu–O"}], "all_absorbing_lines_cm-1": [34, 75, 87, 107, 111, 115, 123, 130, 142, 146, 167, 179, 183, 184, 196, 216, 217, 237, 254, 282, 332, 356, 411, 424, 454, 494, 518, 567, 610, 685], "their_relative_intensities": [5, 8, 0, 0, 0, 1, 10, 0, 0, 1, 4, 0, 1, 4, 0, 2, 0, 69, 100, 56, 10, 1, 0, 2, 65, 0, 12, 18, 0, 0]}, "structure": {"cell": {"a": 5.999, "c": 24.866}, "sites": [["Ba", "3a", 0, 0, 0], ["Ba", "3a", 0, 0, 0.1617], ["Ba", "3a", 0, 0, 0.5829], ["Lu", "3a", 0, 0, 0.2987], ["Lu", "3a", 0, 0, 0.4234], ["Lu", "3a", 0, 0, 0.7373], ["Lu", "3a", 0, 0, 0.8623], ["O", "9b", 0.0009, 0.5413, 0.5808], ["O", "9b", 0.0137, 0.4429, 0.0247], ["O", "9b", 0.1133, 0.7645, 0.4684]], "relaxed_in": "r²SCAN", "starting_structure": "a calculated one from the Materials Project"}, "ground_state": {"method": "r²SCAN", "program": "dft", "energy_above_hull_meV_per_atom": 0, "magnetic_order": "none"}, "notes_on_the_results": {"notes": ["The Born charges, as means over directions and each element's atoms, are 2.73 for Ba, 3.60 for Lu and −2.51 for O."]}, "run_times": {"this_property": ["r²SCAN DFPT Γ-point phonons, permittivity and Born charges with their ground state (16 atoms, 49 k-points, 64-point k-mesh for the field's response in a reduced basis): 18 min on 16 vCPUs (Intel Xeon)."]}}